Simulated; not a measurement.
{"formula": "YCrOTe2", "space_group": "C2/m", "property": "electric field gradients and quadrupole couplings", "method": {"name": "r²SCAN", "program": "dft", "known_error": "In our tests on 74 crystals, none a known magnet or with a U, 83 quadrupole couplings lay typically 10% from the measured ones, but small ones can be far off, and in four salts with nearly degenerate d orbitals Fe's Mössbauer splittings were mostly 1.6 to 3 times too large."}, "notes": ["The gradients are for atoms at rest. Vzz is the tensor's principal value of largest size. A coupling is the size of eQVzz/h, for the isotope's tabulated quadrupole moment Q (Stone, IAEA, INDC(NDS)-0833, 2021). A site's number counts its element's sites in the structure's order.", "Spin–orbit coupling is left out, which can move the gradients at and beside Te. In our tests it moved some heavy elements' by next to nothing, and Bi's in Bi₂Se₃ by over half.", "The gradients are those of the magnetic state, whose order, uneven filling of the orbitals or slight distortion can give a site a gradient or an asymmetry that the structure's symmetry forbids. Where it makes a site's atoms differ, the largest is given. An NQR line leaves out the hyperfine field of that order, which would split it.", "The remaining notes are on the crystal's structure and ground state.", "r²SCAN can give a metal moments that are too large, or that the real one lacks, and can choose the wrong order."], "values": {"sites": {"Y": {"Vzz_1e21_V_per_m2": 10.5, "asymmetry": 0.29}, "Cr1": {"Vzz_1e21_V_per_m2": 4.27, "asymmetry": 0.14, "isotope": "53Cr", "quadrupole_coupling_size_MHz": 15.5, "highest_NQR_line_MHz": 7.76}, "Cr2": {"Vzz_1e21_V_per_m2": 0.75, "asymmetry": 0.34, "isotope": "53Cr", "quadrupole_coupling_size_MHz": 2.74, "highest_NQR_line_MHz": 1.39}, "O": {"Vzz_1e21_V_per_m2": 3.14, "asymmetry": 0.29, "Vzz_axis": "towards a neighbouring Cr", "isotope": "17O", "quadrupole_coupling_size_MHz": 1.94, "highest_NQR_line_MHz": 0.574}, "Te1": {"Vzz_1e21_V_per_m2": 10.7, "asymmetry": 0.65}, "Te2": {"Vzz_1e21_V_per_m2": -11.8, "asymmetry": 0.58}}}, "structure": {"cell": {"a": 11.933, "b": 3.922, "c": 9.275, "beta": 95.44}, "sites": [["Y", "4i", 0.2104, 0, 0.3466], ["Cr", "2a", 0, 0, 0], ["Cr", "2d", 0, 0.5, 0.5], ["O", "4i", 0.3342, 0, 0.5467], ["Te", "4i", 0.0595, 0, 0.7089], ["Te", "4i", 0.351, 0, 0.9316]], "relaxed_in": "r²SCAN", "starting_structure": "a calculated one, made by putting other elements into a structure from the Materials Project or the Crystallography Open Database and relaxing it with the learned potential PET-OMat"}, "ground_state": {"method": "r²SCAN", "program": "dft", "energy_above_hull_meV_per_atom": 118, "magnetic_order": "ferromagnetic"}, "notes_on_the_results": {"notes": ["By Löwdin's projections, O's p orbital along the axis of Vzz holds 1.64 electrons, and the two across it 1.69 each on average. These counts move charge from anions to cations, so they compare only between sites with like neighbours, and to about 0.03 electron. In our tests an imbalance of under 0.2 electron followed the gradient poorly.", "At Y, Cr1, Cr2, Te1 and Te2, a coarser mesh of k-points may change the gradient by up to a quarter, or by 0.04 × 10²¹ V/m² where it is small."]}, "run_times": {"this_property": ["r²SCAN single point with electric field gradients, 2 runs (10 atoms, spin-polarised): 95 s (960 k-points) and 2.6 min (2,058 k-points) on 16 vCPUs (AMD EPYC).", "r²SCAN single point (10 atoms, 480 k-points, spin-polarised): 50 s on 16 vCPUs (AMD EPYC).", "Together these used 81 vCPU-minutes."]}}